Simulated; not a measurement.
{"subject": "Segregation of Ru to the coincidence interface of Cu(111) with two sheets of graphene", "series": ["Guests at the coincidence interface of Cu(111) with two sheets of graphene, in which the guest changes", "Ru at the interfaces of Cu (fcc), in which the other material or the faces that meet changes"], "method": "Plane-wave PAW r²SCAN+rVV10, at a cutoff of 450 eV, with no spin–orbit coupling, zero-point energy or entropy. The periodic cell has 136 sites and one guest for every 0.66 nm² of the interface, 8.7 Å from its images. Its size is fixed, and its second interface, whose atoms are held, is 15.5 Å away across the Cu. The learned potential PET-MAD proposed forms at the interface from 23 starts. r²SCAN+rVV10 relaxed 6 of those forms, mostly the likeliest to be lowest. The perfect crystal, in a cell of 108 sites, was searched likewise. The starts had the guest both on sites and in holes, and an atom that it replaces goes to the perfect crystal. A guest beside a vacancy wasn't tried, and a large one may lie lower there. Nor was it tried on the sites of the C or inside that, where it may lie lower. Relaxations ran to 0.015 eV/Å, looser than the program's default, on 6 k-points with a Gaussian smearing of 0.25 eV. Each energy is a single point on 36 k-points, at a smearing of 0.15 eV, with a search for lower electronic states, extrapolated to no smearing. In those the program solves a few k-points and interpolates to the rest, which isn't its default, and the search's trials take a coarser mesh. The other cells' meshes are about as dense. The other methods are such single points on r²SCAN+rVV10's lowest structures, scaled to their own volume of Cu: rev-vdW-DF2 (390 eV, lengths × 1.0138) and RPBE+D4 (390 eV, lengths × 0.998). Neighbours are an element's atoms up to 1.25 times as far as its nearest. A segregation energy is a form's energy less that of the guest's lowest form in the perfect crystal, so a negative one means that the interface binds it. Whether the guest would dissolve or precipitate isn't tested.", "known_errors": "In our tests on 6 cases at interfaces, twice the area moved the lowest segregation energy by 0.04 eV on average (8% of the mean size, and at most 0.11 eV), and the change in the work of separation by 0.07 eV on average (8% of the mean size, and at most 0.18 eV). Harder searches on other potentials found a form over 0.05 eV lower, in the bulk or at the interface, in none of 20 random cases, and on the faces in 4 of 20. None of those tests had a compound wire or SiO2. ", "lab_check": "Too few measurements could be compared to pass or fail our segregation energies at interfaces. Against the only one, a loosely measured enthalpy at Al's interface with Al₂O₃, r²SCAN bound the guest too weakly, by 57% of the measured size.", "clean_interface": {"method": "r²SCAN+rVV10", "surface_cells_of_wire_and_partner": [12, 13], "angle_between_their_shortest_lattice_vectors_deg": 16.1, "wire_strain_percent": 0, "partner_principal_strains_percent": [-1.5, -1.5], "wire_thickness_A": 15.5, "partner_thickness_A": 6.6, "wire_atoms_in_a_full_layer": 12, "wire_atoms_added_at_the_interface": 0, "wires_outer_layers": [{"atoms": 12, "spacing_from_the_partners_first_layer_A": 3.26}], "pairs_across_the_interface": {"Cu-C": {"shortest_A": 3.28}}, "work_of_separation_J_m2": 0.49, "work_of_parting_one_layer_within_the_wire_J_m2": 3.25, "found_by": "learned potentials' searches over translations and the number of the wire's atoms, with the lowest forms relaxed in r²SCAN+rVV10. The orientation and termination were chosen, and the interface was kept sharp."}, "in_the_perfect_crystal": [{"form": "in place of Cu", "r²SCAN+rVV10": {"site_without_the_guest": {"neighbours": "12 Cu at a mean 2.52 Å", "Voronoi_volume_A3": 11.3}, "guest_to_neighbours_A": {"Cu": [2.54, 2.54, 2.55, 2.55, 2.55, 2.55, 2.55, 2.55, 2.55, 2.55, 2.55, 2.55]}, "guest_Voronoi_volume_A3": 11.7, "largest_move_of_the_host_A": 0.03, "guest_Bader_charge_e": -0.25, "guest_Hirshfeld_moment_muB": 0.0}, "rev-vdW-DF2": {"guest_Hirshfeld_moment_muB": 0.0}, "RPBE+D4": {"guest_Hirshfeld_moment_muB": 0.0}}], "at_the_interface": [{"form": "in place of Cu, 3.7 Å from the plane", "such_places_per_nm2": 4.56, "r²SCAN+rVV10": {"site_without_the_guest": {"neighbours": "12 Cu at a mean 2.51 Å", "Voronoi_volume_A3": 11.2}, "guest_to_neighbours_A": {"Cu": [2.51, 2.51, 2.51, 2.55, 2.55, 2.55, 2.55, 2.55, 2.55, 2.57, 2.57, 2.57]}, "guest_Voronoi_volume_A3": 11.6, "largest_move_of_the_host_A": 0.06, "guest_Bader_charge_e": -0.22, "guest_Hirshfeld_moment_muB": 0.0, "segregation_energy_eV": 0.15}, "rev-vdW-DF2": {"guest_Hirshfeld_moment_muB": 0.0}, "RPBE+D4": {"guest_Hirshfeld_moment_muB": 0.0}}, {"form": "in place of Cu, 3.7 Å from the plane (the tightest site)", "such_places_per_nm2": 4.56, "r²SCAN+rVV10": {"site_without_the_guest": {"neighbours": "12 Cu at a mean 2.51 Å", "Voronoi_volume_A3": 11.2}, "guest_to_neighbours_A": {"Cu": [2.51, 2.51, 2.51, 2.55, 2.55, 2.55, 2.55, 2.55, 2.55, 2.57, 2.57, 2.57]}, "guest_Voronoi_volume_A3": 11.6, "largest_move_of_the_host_A": 0.06, "guest_Bader_charge_e": -0.22, "guest_Hirshfeld_moment_muB": 0.0, "segregation_energy_eV": 0.15}}, {"form": "in place of Cu, 3.7 Å from the plane", "such_places_per_nm2": 4.56, "r²SCAN+rVV10": {"site_without_the_guest": {"neighbours": "12 Cu at a mean 2.51 Å", "Voronoi_volume_A3": 11.2}, "guest_to_neighbours_A": {"Cu": [2.51, 2.51, 2.51, 2.55, 2.55, 2.55, 2.55, 2.55, 2.55, 2.57, 2.57, 2.57]}, "guest_Voronoi_volume_A3": 11.6, "largest_move_of_the_host_A": 0.06, "guest_Bader_charge_e": -0.22, "guest_Hirshfeld_moment_muB": 0.0, "segregation_energy_eV": 0.15}}, {"form": "in place of Cu, 3.7 Å from the plane", "such_places_per_nm2": 4.56, "r²SCAN+rVV10": {"site_without_the_guest": {"neighbours": "12 Cu at a mean 2.51 Å", "Voronoi_volume_A3": 11.2}, "guest_to_neighbours_A": {"Cu": [2.51, 2.51, 2.51, 2.55, 2.55, 2.55, 2.55, 2.55, 2.55, 2.57, 2.57, 2.57]}, "guest_Voronoi_volume_A3": 11.6, "largest_move_of_the_host_A": 0.06, "guest_Bader_charge_e": -0.22, "guest_Hirshfeld_moment_muB": 0.0, "segregation_energy_eV": 0.15}}, {"form": "in place of Cu, 1.6 Å from the plane (the roomiest site)", "such_places_per_nm2": 4.56, "r²SCAN+rVV10": {"site_without_the_guest": {"neighbours": "9 Cu at a mean 2.51 Å and 8 C at a mean 3.72 Å", "Voronoi_volume_A3": 14.2}, "guest_to_neighbours_A": {"Cu": [2.53, 2.54, 2.54, 2.54, 2.54, 2.54, 2.54, 2.54, 2.54], "C": [3.2, 3.37, 3.52, 3.66, 3.8, 3.92, 3.94]}, "guest_Voronoi_volume_A3": 14.4, "largest_move_of_the_host_A": 0.05, "guest_Bader_charge_e": -0.21, "guest_Hirshfeld_moment_muB": 0.47, "segregation_energy_eV": 0.28}}, {"form": "in place of Cu, 1.6 Å from the plane", "such_places_per_nm2": 4.56, "r²SCAN+rVV10": {"site_without_the_guest": {"neighbours": "9 Cu at a mean 2.51 Å and 8 C at a mean 3.72 Å", "Voronoi_volume_A3": 14.2}, "guest_to_neighbours_A": {"Cu": [2.53, 2.54, 2.54, 2.54, 2.54, 2.54, 2.54, 2.54, 2.54], "C": [3.21, 3.36, 3.53, 3.66, 3.8, 3.91, 3.94]}, "guest_Voronoi_volume_A3": 14.4, "largest_move_of_the_host_A": 0.05, "guest_Bader_charge_e": -0.21, "guest_Hirshfeld_moment_muB": 0.45, "segregation_energy_eV": 0.28}}], "lowest_form": {"segregation_energy_eV": {"r²SCAN+rVV10": 0.15, "rev-vdW-DF2": 0.14, "RPBE+D4": 0.12}, "agreement": "The methods agree on the sign. In r²SCAN+rVV10, rev-vdW-DF2 and RPBE+D4 the guest prefers the bulk. They span 0.03 eV, or 20% of the largest."}, "cohesion": {"method": "The cell is parted between its two materials by 13 Å of vacuum, with a dipole correction, and relaxed. The change in the work of separation is the guest's energy on the faces less that in its lowest form at the interface (Rice and Wang's measure), so a positive one strengthens it and a negative one embrittles it. This is ideal brittle parting, with no plasticity, and it matters only as far as the guest gathers there. r²SCAN+rVV10 relaxed 4 of the potential's forms on the faces. The two materials stay joined at the cell's second interface.", "lab_check": "This sort missed its lab check, of the sign of a guest's effect on adhesion. With the guest in the lowest form that counted on either face, r²SCAN (in some cases r²SCAN+rVV10) had the right sign in 12 of 13 cases where it lowers a measured adhesion, and in 6 of 11 where it raises one (3 of 11 before we found values on oxides' faces unsound, and stopped counting them). With the guest kept on the wire's face those were 9 of 13 and 9 of 11. Most of the measurements are loose, and a bare face can be far more reactive than a real one.", "with_the_guest_on_the_face_of_the_wire": {"form": "in place of Cu, 2.0 Å beneath the outermost plane of the face of Cu", "r²SCAN+rVV10": {"site_without_the_guest": {"neighbours": "12 Cu at a mean 2.51 Å", "Voronoi_volume_A3": 11.2}, "guest_to_neighbours_A": {"Cu": [2.51, 2.51, 2.52, 2.55, 2.55, 2.55, 2.55, 2.55, 2.55, 2.57, 2.57, 2.57]}, "guest_Voronoi_volume_A3": 11.6, "largest_move_of_the_host_A": 0.11, "guest_Bader_charge_e": -0.22, "guest_Hirshfeld_moment_muB": 0.0, "change_in_work_function_eV": 0.0, "segregation_energy_eV": 0.17}, "rev-vdW-DF2": {"guest_Hirshfeld_moment_muB": 0.0}, "RPBE+D4": {"guest_Hirshfeld_moment_muB": 0.0}, "change_in_work_of_separation_eV_per_guest": {"r²SCAN+rVV10": 0.02, "rev-vdW-DF2": 0.01, "RPBE+D4": 0.04}, "at_this_coverage": {"r²SCAN+rVV10": {"J_m2": 0.0, "percent_of_the_clean_work": 1.0}}, "agreement": "In r²SCAN+rVV10, rev-vdW-DF2 and RPBE+D4 the value is within 0.05 eV of zero."}, "with_the_guest_on_the_face_of_the_other_material": {"form": "added, 1.8 Å beyond the outermost plane of the face of C", "r²SCAN+rVV10": {"guest_to_neighbours_A": {"C": [2.26, 2.26, 2.26, 2.26, 2.26, 2.26]}, "largest_move_of_the_host_A": 0.12, "guest_Bader_charge_e": 0.43, "guest_Hirshfeld_moment_muB": 1.73, "change_in_work_function_eV": -0.81, "segregation_energy_eV": 4.44}, "rev-vdW-DF2": {"guest_Hirshfeld_moment_muB": 1.5}, "RPBE+D4": {"guest_Hirshfeld_moment_muB": 1.53}, "change_in_work_of_separation_eV_per_guest": {"r²SCAN+rVV10": 4.29, "rev-vdW-DF2": 4.29, "RPBE+D4": 4.36}, "at_this_coverage": {"r²SCAN+rVV10": {"J_m2": 1.04, "percent_of_the_clean_work": 213.0}}, "agreement": "The methods agree on the sign. In r²SCAN+rVV10, rev-vdW-DF2 and RPBE+D4 it raises the work of this parting, which isn't the easiest. They span 0.07 eV, or 2% of the largest."}}, "structure": {"about": "The lowest form at the interface, relaxed in r²SCAN+rVV10, in Å, from the guest outwards. The interface is normal to z.", "cell": [[7.552, 4.36, 0.0], [-7.552, 4.36, 0.0], [0.0, 0.0, 22.1]], "atoms": "Ru 0.00 0.00 0.00; Cu 1.29 -0.74 2.02; Cu 0.00 1.49 2.02; Cu -1.29 -0.74 2.02; Cu -1.27 2.20 -0.06; Cu 1.27 -2.20 -0.06; Cu -1.28 -2.20 -0.06; Cu -2.55 0.00 -0.06; Cu 1.27 2.21 -0.06; Cu 2.55 0.00 -0.06; Cu -1.26 0.73 -2.11; Cu 0.00 -1.46 -2.11; Cu 1.27 0.73 -2.12; Cu 0.00 -2.91 1.97; Cu -2.52 1.45 1.97; Cu 2.52 1.46 1.98; Cu 0.00 2.90 -2.11; Cu -2.52 -1.45 -2.11; Cu 2.52 -1.45 -2.11; Cu 3.79 -0.74 1.98; Cu -3.79 -0.74 1.98; Cu -3.78 -2.18 -0.06; Cu 3.78 -2.18 -0.06; Cu 0.00 4.36 -0.06; Cu -3.78 0.73 -2.11; Cu 3.78 0.73 -2.11; Cu -1.26 -0.73 -4.16; Cu 0.00 1.45 -4.16; Cu 1.26 -0.73 -4.16; Cu -5.03 0.00 -0.07; Cu 5.04 0.00 -0.07; Cu -2.52 1.45 -4.16; Cu 0.00 -2.91 -4.17; Cu 2.52 1.45 -4.17; C -0.13 0.39 5.23; C 0.83 -0.62 5.24; C -1.49 0.05 5.24; C 0.25 1.73 5.24; Cu 5.02 1.44 1.97; Cu -5.02 1.45 1.98; C 0.45 -1.96 5.25; Cu -5.03 -1.45 -2.11; Cu 5.03 -1.45 -2.11; Cu -1.26 3.63 -4.16; Cu 1.26 3.63 -4.16; Cu -3.77 -0.72 -4.16; Cu -2.51 -2.91 -4.16; Cu 3.77 -0.72 -4.16; Cu 2.52 -2.91 -4.16; C 2.19 -0.28 5.24; C -1.88 -1.29 5.25; C -0.91 -2.29 5.25; C 1.61 2.07 5.24; C -2.46 1.06 5.24; C 2.58 1.06 5.24; C -0.72 2.74 5.25; C -2.07 2.40 5.25; C 1.42 -2.96 5.25; Cu 0.00 0.00 -6.22; C 3.16 -1.29 5.25; C -3.23 -1.62 5.25; C 2.77 -2.63 5.25; C -3.81 0.73 5.25; Cu 6.30 -0.71 1.97; Cu -6.30 -0.71 1.98; C -0.33 4.08 5.26; Cu -6.29 0.72 -2.11; Cu 6.30 0.72 -2.11; Cu -2.52 0.00 -6.22; Cu 1.26 2.18 -6.22; Cu -1.26 2.18 -6.22; Cu -1.26 -2.18 -6.22; Cu 2.52 0.00 -6.22; Cu 1.26 -2.18 -6.22; C 3.93 1.40 5.25; C -4.20 -0.62 5.25; C 4.51 -0.95 5.26; C 4.90 0.39 5.26; Cu -3.77 -2.18 -6.22; Cu 0.00 4.36 -6.22; Cu -3.78 2.18 -6.22; C -5.56 -0.95 5.25; Cu -5.03 0.00 -6.21; Cu 5.04 0.00 -6.21; C 6.26 0.73 5.26; C -6.52 0.05 5.26; Cu 1.26 0.72 -8.26; Cu -1.26 0.72 -8.26; Cu 0.00 -1.46 -8.26; C -0.10 0.39 8.53; C -0.48 -0.95 8.54; C 1.26 0.72 8.53; C -1.07 1.39 8.54; Cu 0.00 2.90 -8.26; Cu 2.52 -1.46 -8.26; Cu -2.52 -1.46 -8.26; C 0.48 -1.96 8.54; C 2.23 -0.28 8.53; C -1.84 -1.29 8.54; C 1.84 -1.63 8.54; C 1.65 2.06 8.53; C -2.42 1.06 8.54; C -0.68 2.74 8.54; C -2.81 -0.28 8.54; C 0.68 3.07 8.54; Cu 2.52 2.90 -8.26; Cu 3.77 0.72 -8.26; Cu -2.52 2.90 -8.26; Cu -3.78 0.72 -8.26; C 0.10 -3.30 8.55; C -2.23 -2.63 8.55; C 3.58 0.05 8.54; C 3.00 2.40 8.54; C 2.81 -2.63 8.54; C -3.39 2.06 8.54; C 3.97 1.39 8.54; C -4.16 -0.62 8.54; C 4.55 -0.95 8.54; C -5.13 0.39 8.54; Cu 0.00 1.45 -10.29; Cu 1.26 -0.73 -10.29; Cu -1.26 -0.73 -10.30; C 5.91 -0.62 8.55; Cu 6.29 0.72 -8.26; Cu -6.29 0.72 -8.26; C 6.29 0.72 8.55; Cu 2.52 1.45 -10.29; Cu -2.52 1.45 -10.30; Cu 0.00 -2.91 -10.30; C -6.49 0.05 8.54; Cu 1.26 3.63 -10.30; Cu 3.78 -0.73 -10.30; Cu -1.26 3.63 -10.30; Cu -3.78 -0.73 -10.30; Cu -5.03 1.45 -10.30; Cu 5.03 1.45 -10.30"}, "run_times": ["r²SCAN+rVV10 stresses of the perfect crystal, for its lattice, in the DFT code (1 atoms): 5 s on 16 vCPUs (AMD EPYC).", "relaxations with the learned potential PET-MAD, which propose the guest's sites, 3 runs (108 to 136 atoms): 145 to 224 s each on 16 vCPUs (AMD EPYC, Intel Xeon).", "r²SCAN+rVV10 relaxation, 14 runs (108 to 136 atoms): 95 to 1,152 s each on 8 vCPUs (AMD EPYC, Intel Xeon).", "r²SCAN+rVV10 single point, with a search for lower electronic states, in the DFT code, 10 runs (108 to 136 atoms): 357 to 1,590 s each on 16 vCPUs (AMD EPYC, Intel Xeon).", "rev-vdW-DF2 stresses of the perfect crystal, for its lattice, in the DFT code (1 atoms): 6 s on 16 vCPUs (AMD EPYC).", "rev-vdW-DF2 single point, with a search for lower electronic states, in the DFT code, 2 runs (108 atoms): 392 to 651 s each on 8 vCPUs (AMD EPYC).", "RPBE+D4 stresses of the perfect crystal, for its lattice, in the DFT code (1 atoms): 6 s on 16 vCPUs (AMD EPYC).", "RPBE+D4 single point, with a search for lower electronic states, in the DFT code, 2 runs (108 atoms): 452 to 664 s each on 8 vCPUs (AMD EPYC).", "rev-vdW-DF2 single point, with a search for lower electronic states, in the DFT code, 2 runs (136 atoms): 227 to 522 s each on 16 vCPUs (AMD EPYC, Intel Xeon).", "RPBE+D4 single point, with a search for lower electronic states, in the DFT code, 2 runs (136 atoms): 257 to 289 s each on 16 vCPUs (AMD EPYC, Intel Xeon).", "r²SCAN+rVV10 relaxation, 4 runs (136 to 137 atoms): 27 to 69 s each on one H100.", "r²SCAN+rVV10 single point, with a search for lower electronic states, in the DFT code, 2 runs (136 to 137 atoms): 63 to 72 s each on one H100.", "rev-vdW-DF2 single point, with a search for lower electronic states, in the DFT code, 2 runs (136 to 137 atoms): 28 to 38 s each on one H100.", "rev-vdW-DF2 single point, with a search for lower electronic states, in the DFT code (136 atoms): 24 s on one H200.", "RPBE+D4 single point, with a search for lower electronic states, in the DFT code, 2 runs (136 to 137 atoms): 26 to 33 s each on one H100.", "RPBE+D4 single point, with a search for lower electronic states, in the DFT code (136 atoms): 29 s on one H200."]}